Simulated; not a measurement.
{"formula": "HgCdGeSe4", "space_group": "I-4", "property": "spin–orbit splittings at the band edges", "method": {"name": "r²SCAN with spin–orbit coupling", "program": "dft", "known_error": "In our tests on 11 semiconductors with no atom heavier than tellurium, r²SCAN's split-off energies were typically 5% under the measured ones (in Carrier and Wei, arXiv:cond-mat/0403409), while its gaps are usually too narrow, and its spin splittings have had only one test against measurement (Sakano et al., arXiv:1205.3005)."}, "notes": ["The bands, and so the gap, were made self-consistent with spin–orbit coupling, with no atom moved.", "The remaining notes are on the crystal's structure and ground state.", "Without spin–orbit coupling, a narrow gap in r²SCAN+rVV10 of a compound of Sb, Te, Hg or Tl can be too wide as well as too narrow.", "With spin–orbit coupling a gap in r²SCAN+rVV10 is usually too narrow, so it needn't be nearer the real one than the gap without."], "structure": {"cell": {"a": 5.726, "c": 11.283}, "sites": [["Hg", "2a", 0, 0, 0], ["Cd", "2c", 0, 0.5, 0.25], ["Ge", "2b", 0, 0, 0.5], ["Se", "8g", 0.1936, 0.2577, 0.6321]], "relaxed_in": "r²SCAN+rVV10", "starting_structure": "a calculated one from the Open Quantum Materials Database"}, "values": {"r²SCAN_gap_without_the_coupling_eV": 1.03, "r²SCAN_gap_with_the_coupling_eV": 0.92, "valence_top_at": "Γ", "conduction_bottom_at": "Γ", "valence_split_off_energy_eV": 0.34, "valence_spin_splitting_meV": 0, "valence_spin_splitting_coefficient_α_eV_Å": 0.19, "conduction_spin_splitting_meV": 0, "conduction_spin_splitting_coefficient_α_eV_Å": "under 0.05"}, "ground_state": {"method": "r²SCAN+rVV10", "program": "dft", "energy_above_hull_meV_per_atom": 0, "magnetic_order": "none"}, "notes_on_the_results": {"notes": ["Without the coupling, the valence edge at Γ has three levels within 128 meV. With it, the second pair of levels there lies 75 meV lower than the first, and the third 399 meV lower. That fits one threefold level which the crystal field has split, with a split-off energy of 344 meV, though the levels' orbitals weren't examined.", "Without the coupling, the conduction edge isn't a threefold level that lies clear of the other bands, so it gets no split-off energy.", "Spins at the valence edge: the band's two branches lie within 1 meV of each other. Near Γ they part by 2αk, with a linear coefficient α of 0.19 eV Å across [0 0 1] and next to nothing along it. The two branches carry next to no spin.", "Spins at the conduction edge: the band's two branches lie within 1 meV of each other. Near Γ they have no splitting that is linear in k, or one with a coefficient under 0.05 eV Å. The fit gives about 0.049, which is too small to be resolved here."]}, "run_times": {"this_property": ["r²SCAN single point, 2 runs (7 atoms): 9 s (4×4×4 k-mesh) and 23 s (200 k-points) on 4 vCPUs (Intel Xeon).", "r²SCAN single point with band energies, 2 runs (7 atoms, 4×4×4 k-mesh): 9 s (bands at 3 k-points) and 27 s (bands at 62 k-points) on 4 vCPUs (Intel Xeon).", "r²SCAN+SOC single point with band energies (7 atoms, 4×4×4 k-mesh, with a search for the band edges over many further k-points): 24 s on 16 vCPUs (Intel Xeon).", "Together these used 11 vCPU-minutes."]}}